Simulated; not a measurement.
{"formula": "AlNbO4", "space_group": "C2/m", "property": "Bader charges", "method": {"name": "r²SCAN, with Bader's analysis of the density", "program": "our DFT code", "known_error": "In our tests on over 100 crystals, our DFT code's and VASP's mean charges of an element differed by 0.01 e in the median, and by about 0.3 e at most, in perchlorates, where our DFT code's match a calculation with all the electrons."}, "notes": ["Sites are numbered by element in the order of the structure's list, and are given only where an element's atoms differ by 0.05 e or more.", "A Bader charge is not an oxidation state: in a salt it's usually smaller, and in an alloy it also counts how the atoms share the space.", "Our own script averages the atoms' charges, and gives any maximum of the density on a bond between two like atoms of a non-metal or metalloid to those atoms.", "The remaining notes are on the crystal's structure and ground state.", "In a wide-gap oxide of Ti, V, Nb, Ta, Mo or W, the gap in r²SCAN is typically 0 to 15% below the measured edge of absorption, by our tests."], "structure": {"cell": {"a": 12.135, "b": 3.766, "c": 6.482, "beta": 107.76}, "sites": [["Al", "4i", 0.2021, 0, 0.3235], ["Nb", "4i", 0.1047, 0, 0.7369], ["O", "4i", 0.0572, 0, 0.3624], ["O", "4i", 0.1409, 0, 0.0265], ["O", "4i", 0.2631, 0, 0.6417], ["O", "4i", 0.3576, 0, 0.2965]], "relaxed_in": "r²SCAN", "starting_structure": "a calculated one from the Materials Project"}, "values": {"mean_charges_e": {"Al": 2.6, "Nb": 2.86, "O": -1.37}, "charges_of_unlike_sites_e": {"O1": -1.33, "O2": -1.23, "O3": -1.59, "O4": -1.32}, "mean_basin_volumes_Å3": {"Al": 3.2, "Nb": 9.5, "O": 14.3}}, "ground_state": {"method": "r²SCAN", "program": "our DFT code", "energy_above_hull_meV_per_atom": 0, "magnetic_order": "none"}, "run_times": {"this_property": ["Our DFT code, r²SCAN single point with Bader charges (12 atoms, 288 k-points): 30 s on 4 vCPUs (Intel Xeon)."]}}